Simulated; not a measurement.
{"formula": "Ba2RuN3", "space_group": "Cmce", "property": "orbital make-up of the electronic states", "method": {"name": "r²SCAN, with Löwdin's projections of the states", "program": "our DFT code", "known_error": "In our tests on 61 crystals, our DFT code and VASP agreed within 0.05 eV on a centre and 1 point on a share nine times in ten, but another choice of orbitals often changes a share by 10 to 60% of itself, and typically moves a centre by 0.1 eV, or by 0.3 for an early metal's d and 0.7 for a metal's p."}, "notes": ["Our DFT code projects the states on free atoms' orbitals, made orthogonal by Löwdin's method, and our own script averages over energy, so counts and shares are approximate.", "A shell's centre is the mean energy of the middle 80% of its filled states, over all its element's atoms, and its marks are the means around their 10% and 90% points. Its count includes its share of the bonds, so a formally empty shell has one too.", "What a shell has below the lowest energy that is counted, as in the 2s bands of N, O and F, is left out, so its count can be short.", "Energies are from the Fermi level, and states are counted down to −12 eV, or −17 for Ba 5p. A shell may have gaps between its marks, so its centre is a mean and needn't be a level. Weight in a distant band can pull a mark far out, and the centre too.", "Densities of states are of both spins, and are converged to about 5%, except beside narrow peaks and in dips. Those at the Fermi level are averaged over about 0.1 eV, so beside a steep edge they take in its tail.", "The rest of the states lies in shells that aren't named, such as most elements' outer s, or in no orbital, as between the atoms. Most metals' empty p shells aren't projected on, so their neighbours' counts and shares take in part of that weight.", "The empty d shell of Ba is projected on for the shares, and not for the counts.", "The d shell of Ba is wide enough to take in part of the neighbours' states, so its weight at the Fermi level can be too high.", "These states are calculated without spin–orbit coupling, which would split Ba 5p."], "caution": "The crystal's structure or ground state is in some doubt; see the notes after the results.", "structure": {"cell": {"a": 5.94, "b": 11.766, "c": 13.012}, "sites": [["Ba", "8f", 0, 0.0628, 0.139], ["Ba", "8f", 0, 0.1389, 0.5811], ["Ru", "8f", 0, 0.2421, 0.3359], ["N", "8e", 0.25, 0.2675, 0.25], ["N", "8f", 0, 0.0864, 0.3687], ["N", "8f", 0, 0.1609, 0.949]], "relaxed_in": "r²SCAN", "starting_structure": "a calculated one from the Materials Project"}, "values": {"filled_shells": {"Ba 5p": {"electrons_per_atom": 5.9, "centre_eV": -13.48, "lower_mark_eV": -14.9, "upper_mark_eV": -12.5}, "Ru 4d": {"electrons_per_atom": 6.0, "centre_eV": -4.81, "lower_mark_eV": -6.9, "upper_mark_eV": -0.6}, "N 2p": {"electrons_per_atom": 4.2, "centre_eV": -3.79, "lower_mark_eV": -6.4, "upper_mark_eV": -1.4}}, "states_at_the_fermi_level_per_eV_per_atom": 0.45, "mean_states_per_eV_per_atom_in_ranges_from_the_fermi_level": {"−1.5 to 0 eV": 0.32, "−0.3 to 0 eV": 0.47, "0 to 0.3 eV": 0.52, "0 to 1.5 eV": 0.44}, "shares_at_the_fermi_level_percent": {"N 2p": 38, "Ru 4d": 37, "Ba 5d": 18, "the rest": 7}, "states_at_the_fermi_level_per_eV_per_atom_of_its_element": {"Ba 5d": 0.24, "Ru 4d": 0.99, "N 2p": 0.34}}, "ground_state": {"method": "r²SCAN", "program": "our DFT code", "energy_above_hull_meV_per_atom": 72, "magnetic_order": "ferromagnetic"}, "notes_on_the_results": {"notes": ["Within 1.5 eV of the Fermi level the density of states, per eV and atom and averaged over about 0.1 eV, is highest (0.65) at −0.30 eV. It stays above half of that from −0.72 to +0.42 eV. Within 1.5 eV of the Fermi level it is lowest (0.095) at the lower end of that range.", "The remaining notes are on the crystal's structure and ground state.", "DFT often gives a metal weak moments that the real one lacks, so this one's may not be real."]}, "run_times": {"this_property": ["Our DFT code, r²SCAN single point with density of states, 2 runs (24 atoms, 147 k-points, 845-point k-mesh for the density of states, spin-polarised): 2.6 to 2.9 min each on 16 vCPUs (AMD EPYC).", "Of these, the runs added for the analysis of the shells (methods run: r²SCAN) used 46 vCPU-minutes.", "Of these, the runs added for the analysis of the Fermi level (methods run: r²SCAN) used 41 vCPU-minutes.", "A calculation may also rest on runs that weren't added for it."]}}